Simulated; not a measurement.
{"formula": "NaLiGe4O9", "space_group": "Pca2_1", "property": "relaxed structure and formation energy", "method": {"name": "r²SCAN", "program": "dft", "known_error": "On oxides and halides in our tests, it missed measured formation enthalpies by 0.07 eV per atom and volumes by 1% on average. Its competing phases and elements may have used any of our builds. Put on one zero, their energies agreed within 0.13 meV per atom in nine of ten, but about one magnetic run in fifty ended in another state."}, "notes": ["The hull is built from a list of measured and predicted phases of these elements, in the same method. Most of those were relaxed by a learned potential and then loosely by DFT, which in a few left the potential's cell as it was.", "A label such as Ge1 counts that element's sites, in the structure's order.", "The formation energy is relative to bcc Na, bcc Li, diamond Ge and O₂ molecules.", "Our list of phases has no other structure of this formula, so none was compared.", "The gap in r²SCAN is typically 20 to 30% too narrow, by our tests."], "structure": {"cell": {"a": 15.944, "b": 4.678, "c": 9.342}, "sites": [["Na", "4a", 0.0457, 0.0258, 0], ["Li", "4a", 0.2368, 0.9628, 0.2145], ["Ge", "4a", 0.098, 0.5094, 0.2717], ["Ge", "4a", 0.0953, 0.4928, 0.6891], ["Ge", "4a", 0.155, 0.9986, 0.48], ["Ge", "4a", 0.2063, 0.5004, 0.9787], ["O", "4a", -0.0035, 0.6583, 0.7175], ["O", "4a", 0.0712, 0.772, 0.395], ["O", "4a", 0.0729, 0.2234, 0.5662], ["O", "4a", 0.1309, 0.3551, 0.8572], ["O", "4a", 0.1429, 0.6718, 0.1141], ["O", "4a", 0.163, 0.2254, 0.3159], ["O", "4a", 0.1638, 0.7654, 0.642], ["O", "4a", 0.2377, 0.7652, 0.3915], ["O", "4a", 0.2416, 0.222, 0.5632]], "relaxed_in": "r²SCAN", "before_relaxation": {"source": "a measured one from the Crystallography Open Database", "space_group": "Pca2_1", "cell": {"a": 15.9, "b": 4.683, "c": 9.322}, "sites": [["Na", "4a", 0.0453, 0.023, 0], ["Li", "4a", 0.2339, 0.9564, 0.2252], ["Ge", "4a", 0.0952, 0.5099, 0.2713], ["Ge", "4a", 0.0981, 0.4914, 0.6889], ["Ge", "4a", 0.1551, 0.9996, 0.4747], ["Ge", "4a", 0.2064, 0.5019, 0.9823], ["O", "4a", 0.0064, 0.6665, 0.7288], ["O", "4a", 0.0709, 0.7733, 0.3832], ["O", "4a", 0.0725, 0.2189, 0.5646], ["O", "4a", 0.1355, 0.3518, 0.8499], ["O", "4a", 0.1417, 0.6592, 0.1101], ["O", "4a", 0.1637, 0.2148, 0.3137], ["O", "4a", 0.1639, 0.7531, 0.638], ["O", "4a", 0.2389, 0.7655, 0.3963], ["O", "4a", 0.2413, 0.2185, 0.5704]]}}, "values": {"formation_energy_eV_per_atom": -1.926, "energy_above_hull_meV_per_atom": 0, "cohesive_energy_eV_per_atom": 4.84, "band_gap_eV": 3.62, "gap_is_direct": true, "least_direct_gap_eV": 3.62, "density_g_per_cm3": 4.43, "volume_Å3_per_atom": 11.61, "magnetic_order": "none", "dimensions_of_bonding": 3, "is_polar": true, "nearest_neighbours_Å": {"Ge–O": 1.73, "Li–O": 1.89, "Na–O": 2.31}, "neighbours": {"Na": "5 O at 2.31 to 2.60 Å [distorted NaO₅ square pyramid]", "Li": "5 O (2 at 1.89, 2 at 1.95 and 1 at 2.23 Å) [LiO₅ square pyramid]", "Ge1, Ge2 and Ge4": "4 O at 1.73 to 1.81 Å [GeO₄ tetrahedron, angles 103 to 122°]", "Ge3": "6 O at 1.86 to 1.90 Å [GeO₆ octahedron, angles 86 to 95°]", "O1 and O4": "2 Ge at 1.77 to 1.79 Å (127 to 129° apart) and 1 Na at 2.45 to 2.60 Å", "O2 and O3": "2 Ge at 1.74 to 1.88 Å (120 to 123° apart) and 1 Na at 2.31 Å", "O5": "2 Ge at 1.80 and 1.81 Å (127° apart), 1 Li at 2.23 Å and 1 Na at 2.51 Å", "O6, O7, O8 and O9": "2 Ge at 1.73 to 1.90 Å and 1 Li at 1.89 to 1.95 Å"}, "shortest_distances_of_other_pairs_Å": {"Li–Ge": 2.79, "Ge–Ge": 3.14, "Na–Ge": 3.21, "Na–Li": 3.66}, "lowest_mixture_of_other_formulas": [{"formula": "Na4Ge9O20", "space_group": "I4_1/a", "share_of_atoms": 0.55, "formation_energy_eV_per_atom": -1.894, "structure_is_from": "the Materials Project"}, {"formula": "Li4Ge5O12", "space_group": "P-1", "share_of_atoms": 0.35, "formation_energy_eV_per_atom": -1.997, "structure_is_from": "the Materials Project"}, {"formula": "GeO2", "space_group": "P4_2/mnm", "share_of_atoms": 0.1, "formation_energy_eV_per_atom": -1.818, "structure_is_from": "the Materials Project"}], "energy_above_that_mixture_meV_per_atom": -4}, "measured": ["Measured at an unlisted temperature: a = 15.900 Å, b = 4.683 Å and c = 9.322 Å (Doklady Akademii Nauk SSSR 213, 584, 1973; COD 1530370). The relaxed volume is 0.4% larger. In the measured cell, the relaxed fractional coordinates put every atom within 0.20 Å of its measured place.", "Measured: volume 11.57 Å³/atom (diffraction)."], "notes_on_the_results": {"notes": ["DFT reaches this structure both by itself and after a learned potential has taken the relaxation's first steps. No distortion of lower symmetry was looked for, except any that an order of spins or orbitals brings, so the crystal may be unstable against one.", "Through its 5 O, Na shares an edge with 1 Ge, and corners with 1 Li and 8 Ge. Through its 5 O, Li shares edges with 2 Ge, and corners with 1 Na and 6 Ge. Through its 4 to 6 O, each Ge shares edges with 0 to 1 Na and 0 to 2 Li, and corners with 0 to 3 Na, 0 to 3 Li and 4 to 6 Ge (Ge–O–Ge 120 to 129°).", "The relaxed crystal is itself among the listed phases, one from the Materials Project, and the Materials Project or the COD lists a sample in its space group.", "No moments survive from a start with parallel spins.", "The band gap is direct, at Γ."]}, "run_times": {"relaxation_and_ground_state": ["The learned potential PET-MAD, first guess at the structure, which DFT may not use (60 atoms): 22 s on 4 vCPUs (AMD EPYC).", "r²SCAN single point, 3 runs (60 atoms): from 14 s to 36 s (both of those: 16 k-points, spin-polarised) on 16 vCPUs, summing to 67 s.", "r²SCAN relaxation, 2 runs (60 atoms): 18 s (16 k-points, 6 steps) and 26 s (12 k-points, 5 steps) on 16 vCPUs.", "r²SCAN single point with band energies, 2 runs (60 atoms, 16 k-points): 9 s (bands at 4 k-points) and 61 s (bands at 45 k-points) on 16 vCPUs.", "Together these used 50 vCPU-minutes."]}}